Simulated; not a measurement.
{"formula": "NaUO3", "space_group": "Pnma", "property": "relaxed structure and formation energy", "method": {"name": "r²SCAN+U (U = 1 eV on uranium)", "program": "dft", "known_error": "On oxides and halides of Ce and uranium in our tests, it missed measured formation enthalpies by 0.04 eV per atom on average."}, "notes": ["A learned potential took the relaxation's first steps, and DFT finished it. No distortion of lower symmetry was looked for, except any that an order of spins or orbitals brings, so the crystal may be unstable against one.", "The values with spin–orbit coupling rest on a further run, with no atom moved and the spins started along c. All the others leave it out.", "The hull is built from a list of measured and predicted phases of these elements, in the same method. Most of those were relaxed by a learned potential and then loosely by DFT, which in a few left the potential's cell as it was.", "The energies of the metals with a U, and of O₂, F₂ and Cl₂, each have a shift that is fitted to measured formation enthalpies.", "A label such as O1 counts that element's sites, in the structure's order.", "The formation energy is relative to bcc Na, uranium's fitted energy and O₂'s fitted energy.", "The moments on uranium are the spins alone, without the orbital moment, which opposes the spin and is usually as large or larger. The real moments on uranium, and their order, may be quite different, or they may vanish.", "Uranium has no stable isotope, so this crystal is radioactive.", "The formation energy isn't corrected for spin–orbit coupling.", "In our tests on UO₂, CeO₂ and CeF₃, the gap in r²SCAN+U was about 1 to 3 eV too narrow (against the measured gaps in Chen and Kaltsoyannis, J. Phys. Chem. C 126, 11426, 2022; Lukens et al., Chemical Science, 2023; and Itoh et al., Journal of Luminescence, 2009).", "With spin–orbit coupling a gap in r²SCAN+U is usually too narrow, so it needn't be nearer the real one than the gap without.", "r²SCAN+U can choose the wrong magnetic order, or give one to a crystal that really has none."], "caution": "Some of these results are doubtful; see the notes after them.", "values": {"formation_energy_eV_per_atom": -3.117, "energy_above_hull_meV_per_atom": 0, "band_gap_eV": 2.44, "gap_is_direct": true, "least_direct_gap_eV": 2.44, "density_g_per_cm3": 7.27, "volume_Å3_per_atom": 14.12, "magnetic_order": "antiferromagnetic", "kind_of_order_is_decided_in_this_method": true, "net_moment_μB_per_formula_unit": 0.0, "band_gap_with_spin_orbit_eV": 2.03, "dimensions_of_bonding": 3, "is_polar": false, "nearest_neighbours_Å": {"U–O": 2.15, "Na–O": 2.38}, "neighbours": {"Na": "8 O at 2.38 to 2.93 Å [2 more O at 3.43 to 3.44 Å]", "U": "6 O (4 at 2.15 and 2 at 2.16 Å) [UO₆ octahedron]", "O1": "2 U at 2.16 Å (147° apart) and 2 Na at 2.38 and 2.61 Å", "O2": "2 U at 2.15 Å (147° apart) and 3 Na (1 at 2.41, 1 at 2.85 and 1 at 2.93 Å)"}, "shortest_distances_of_other_pairs_Å": {"Na–U": 3.44}, "lowest_mixture_of_other_formulas": [{"formula": "NaU5O12", "space_group": "C2/m", "share_of_atoms": 0.45, "formation_energy_eV_per_atom": -3.459, "structure_is_by_analogy": true}, {"formula": "Na2UO4", "space_group": "Pbam", "share_of_atoms": 0.35, "formation_energy_eV_per_atom": -2.785, "structure_is_from": "the Materials Project"}, {"formula": "Na3UO4", "space_group": "Fmmm", "share_of_atoms": 0.2, "formation_energy_eV_per_atom": -2.647, "structure_is_by_analogy": true}], "energy_above_that_mixture_meV_per_atom": -56}, "measured": ["Measured at an unlisted temperature: a = 5.905 Å, b = 8.278 Å and c = 5.774 Å (Journal of Solid State Chemistry 177, 2231, 2004; COD 1533800). The relaxed volume is the same. In the measured cell, the relaxed fractional coordinates put every atom within 0.03 Å of its measured place.", "The measured enthalpy of formation is −3.099 ± 0.021 eV per atom, at 298 K, by solution calorimetry, taken here to be of the form with space group Pnma (quoted by Smith et al., The Journal of Chemical Thermodynamics, 2017).", "The measured magnetic order is antiferromagnetic, in a G-type pattern, by neutron diffraction, on a powder (Berghe et al., Journal of Solid State Chemistry, 2004).", "The measured ordered moment of its U atoms is about 0.2 μB, at a low temperature, by neutron diffraction, on a powder (Berghe et al., Journal of Solid State Chemistry, 2004). In U the orbital moment opposes the spin and is often the larger, so the measured moment can't be compared with a calculated spin, and any nearness of the two is chance.", "A measured enthalpy of formation is usually for about 298 K, and from the elements in their standard states. It includes zero-point motion and the heat that the compound and its elements take up from 0 K, which a calculated formation energy leaves out.", "A real order can be non-collinear, or repeat over a longer distance than any of the few arrangements that are calculated.", "An ordered moment that is measured by neutrons includes the orbital part, and in an antiferromagnet is lowered by zero-point fluctuations of the spins, while a calculated one is the spin within a sphere.", "Measured: density 7.2 g/cm³ (orthorhombic CaTiO3 type, X-ray density, X-ray powder diffraction).", "Measured: formation enthalpy -1494.9 kJ/mol, or -3.0987 eV/atom (298.15 K, solution calorimetry).", "Measured: formation enthalpy -360 kcal/mol (298 K).", "Measured: formation enthalpy -3.12 eV/atom (298 K).", "Measured: volume 14.11 Å³/atom (diffraction)."], "structure": {"cell": {"a": 5.914, "b": 8.281, "c": 5.765}, "sites": [["Na", "4c", 0.0353, 0.25, 0.4933], ["U", "4a", 0, 0, 0], ["O", "4c", 0.4641, 0.25, 0.5998], ["O", "8d", 0.1986, 0.5522, 0.6958]], "relaxed_in": "r²SCAN+U (U = 1 eV on uranium)", "before_relaxation": {"source": "a measured one from the Crystallography Open Database", "space_group": "Pnma", "cell": {"a": 5.905, "b": 8.278, "c": 5.774}, "sites": [["Na", "4c", 0.0306, 0.25, 0.4925], ["U", "4a", 0, 0, 0], ["O", "4c", 0.4671, 0.25, 0.5959], ["O", "8d", 0.2016, 0.5502, 0.6982]]}}, "notes_on_the_results": {"notes": ["Through its 8 O, Na shares faces with 2 U, edges with 4 Na and 4 U, and corners with 6 Na and 2 U. Through its 6 O, U shares faces with 2 Na, edges with 4 Na, and corners with 2 Na and 6 U (U–O–U 147°).", "Another structure of this formula, one built by analogy with a form of LiUO₃, in space group R3c, lies 5 meV per atom above the crystal, which counts as a tie, and its volume is about 2% larger.", "The relaxed crystal is itself among the listed phases, one from the Materials Project, and the Materials Project or the COD lists a sample in its space group.", "Occupations of the f shells' natural orbitals, out of 1 for each spin, with U = 1 eV on uranium: U, majority 1.00, 0.23, 0.22 × 2, 0.08 × 3 and minority 0.17 × 2, 0.16, 0.08 × 2, 0.07, 0.00. These 5f orbitals are found without spin–orbit coupling, which would mix them, so the real states are combinations of them.", "The electrons with a U may settle in several states, and this is the lowest that a search found in this cell.", "The band gap is direct, at Γ."]}, "run_times": {"relaxation_and_ground_state": ["r²SCAN+U single point, 20 runs: from 15 s (20 atoms, 24 k-points, light settings) to 95 s (40 atoms, 12 k-points, spin-polarised, light settings) on 4 vCPUs (AMD EPYC), summing to 19 min.", "r²SCAN+U single point, 6 runs (spin-polarised): from 30 s to 83 s (both of those: 40 atoms, 16 k-points, light settings) on 16 vCPUs (AMD EPYC), summing to 4.7 min.", "r²SCAN+U search for the lowest filling of the orbitals, 2 runs (20 atoms, 8 k-points, spin-polarised, light settings): 18 s to 2.2 min each on 4 vCPUs (AMD EPYC).", "r²SCAN+U relaxation (20 atoms, 36 k-points, spin-polarised, 6 steps): 75 s on 16 vCPUs (AMD EPYC).", "r²SCAN+U single point with band energies, 3 runs (20 atoms, spin-polarised): from 24 s (24 k-points, bands at 11 k-points) to 81 s (150 k-points, bands at 96 k-points) on 16 vCPUs (AMD EPYC), summing to 2.7 min.", "r²SCAN+U+SOC single point with band energies, 2 runs (20 atoms, 24 k-points): 1.8 min (bands at 11 k-points) and 9.2 min (with a search for the band edges over many further k-points) on 16 vCPUs (AMD EPYC).", "Together these used 6.7 vCPU-hours."]}}